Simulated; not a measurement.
{"formula": "Ge2S3", "space_group": "Pnma", "property": "point defect", "of": {"defect": "S vacancy", "site": ["S", "4c", 0.2664, 0.25, 0.709]}, "method": {"name": "r²SCAN+rVV10 supercell at one k-point, searched from several starting structures in PBEsol, corrected for its size, and set against HSE06's band edges", "program": "VASP 6.6.1, with our DFT code for the band edges and the permittivity, and pydefect 0.10.1 for the correction", "known_error": "Seven anion vacancies' levels were 0.6 eV from measured ones on average; formation energies were 0.5 eV off for Schottky and Frenkel pairs, nearly all in halides, and a like calculation of neutral oxygen vacancies was 0.8 eV off."}, "notes": ["Charges from +2 to −2 were calculated, in a supercell of 80 atoms whose images lie 11.2 Å apart. There, at one mean-value k-point, away from Γ, VASP relaxed 16 defect structures with PBEsol, and then, with r²SCAN+rVV10, the best at each charge that the defect held. A relaxation stops, often at its first step in the second functional, once it is predicted to gain under 4 meV more in the first or 8 meV in the second, and that gain is counted. One that runs out of steps may have up to 50 meV left. The size correction (after Kumagai and Oba) uses a static permittivity of 13 to 21 by axis. Of three sites it is on the one that is lowest at a charge of 0, by 0.17 and 0.22 eV in PBEsol. Its other charges were started only there, and on another site its levels may differ."], "caution": "Some of these results are doubtful; see the notes after them.", "structure": {"cell": {"a": 8.741, "b": 3.472, "c": 13.639}, "sites": [["Ge", "4c", 0.0546, 0.25, 0.1631], ["Ge", "4c", 0.1523, 0.25, 0.5518], ["S", "4c", 0.025, 0.25, 0.3962], ["S", "4c", 0.1759, 0.25, -0.0011], ["S", "4c", 0.2664, 0.25, 0.709]], "relaxed_in": "r²SCAN+rVV10", "starting_structure": "a guess, made by putting other elements into another crystal's structure, and relaxing or resizing it with learned potentials"}, "values": {"host_band_gap_eV": 0.99, "stable_charges": [2, 0], "further_charges_may_be_stable": true, "transition_levels": [{"charges": "+2/0", "above_valence_band_eV": 0.07, "below_conduction_band_eV": 0.92}], "formation_energy_with_fermi_level_at_valence_band_top_eV": {"+2": 0.83, "0": 0.97}, "formation_energy_with_fermi_level_in_mid_gap_eV": 0.97, "growth_for_these_energies": {"favours_the_defect": "most", "chemical_potentials_from_elements_at_0_K_eV": {"S": -0.6}, "in_equilibrium_with": ["the phases into which the crystal would decompose, in its place", "elemental Ge", "solid GeS₂ from the Materials Project"]}}, "ground_state": {"method": "r²SCAN+rVV10", "program": "our DFT code", "energy_above_hull_meV_per_atom": 83, "magnetic_order": "none"}, "notes_on_the_results": {"notes": ["Aligned by the mean electrostatic potential, HSE06's valence-band top lies 0.24 eV below r²SCAN+rVV10's, and its conduction-band bottom 0.23 eV above r²SCAN+rVV10's, whose gap is 0.52 eV with the supercell's settings. Unless it is said below, a deep level stays put while those edges move, so its depth changes by that edge's shift.", "The level (+2/0) is where those two charges cross, but the charge +1 may be stable between them, since its electron might trap itself in so polar a crystal, and no distortion that would trap it was calculated. The charge of 0 may not be stable at all, since the state at a charge of +1 may lie lower.", "At a charge of 0, its 3 nearest Ge (at first 2.37 to 2.42 Å away) move by up to 0.6 Å outwards and 0.4 Å inwards, and 4 atoms have between them formed 1 Ge–S bond of 2.59 Å and 1 Ge–Ge bond of 2.68 Å. At a charge of +2, its 3 nearest Ge (at first 2.37 to 2.42 Å away) move about 0.45 Å outwards.", "These energies put the crystal 83 meV per atom above its competing phases of other formulas, so it is taken as level with them, which narrows the chemical potentials' range or fixes them.", "These further numbers aren't settled. A state at a charge of +1 isn't counted, since a carrier might trap itself more deeply. If it is counted, then by r²SCAN+rVV10's own states, at +2, +1 and 0, the metastable (+2/+1) lies 0.26 eV above the valence-band top.", "No growth is in equilibrium with so unstable a crystal. Its own atoms' chemical potentials are on average 0.08 eV higher than those that are used, and one element's may be many times that, which would shift the formation energies, but not the levels.", "The level (+2/0) lies inside r²SCAN's own valence band, and would leave the gap if it moved with that edge to HSE06's. The level (+2/0) lies so near the valence-band top that the charge +2 may not be stable.", "The remaining notes are on the crystal's structure and ground state.", "At its size, the gap in r²SCAN+rVV10 is typically 20 to 40% too narrow, by our tests, and can be under half the real one."]}, "run_times": {"this_property": ["Our DFT code, r²SCAN single point, 2 runs (20 atoms): 10 s (20 k-points) and 21 s (96 k-points) on 4 vCPUs.", "Our DFT code, r²SCAN single point with band energies, 2 runs (20 atoms, 60 k-points): 8 s (bands at 26 k-points) and 14 s (bands at 85 k-points) on 16 vCPUs (AMD EPYC).", "Our DFT code, r²SCAN single point with band energies (20 atoms, 60 k-points, bands at 7 k-points): 15 s on 4 vCPUs (AMD EPYC).", "Our DFT code, HSE06 single point with band energies (20 atoms, 32 k-points, bands at 5 k-points): 3.5 min on 32 vCPUs (AMD EPYC).", "Our DFT code, r²SCAN single point with band energies (20 atoms, 72 k-points, bands at 4 k-points): 23 s on 4 vCPUs (Intel Xeon).", "Our DFT code, r²SCAN DFPT Γ-point phonons, permittivity and Born charges with their ground state (20 atoms, 96 k-points, further k-points of its own for the field's response): 1.8 min on 16 vCPUs (AMD EPYC).", "pydefect, finite-size charge corrections, 13 runs: 2 s each on 4 vCPUs (AMD EPYC), summing to 26 s.", "Its runs, timed or not, include those on the perfect crystal, and any on an element, but not those behind its hull of competing phases."]}}